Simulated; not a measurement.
{"formula": "Ac2H2TeSe", "space_group": "P-3m1", "property": "electric field gradients and quadrupole couplings", "method": {"name": "r²SCAN", "program": "dft", "known_error": "In our tests on 74 crystals, 83 quadrupole couplings of various elements lay typically 10% from the measured ones, and within 25% four times in five, though small ones can be far off."}, "notes": ["The gradients are for atoms at rest. Vzz is the tensor's principal value of largest size. A coupling is the size of eQVzz/h, for the isotope's tabulated quadrupole moment Q (Stone, IAEA, INDC(NDS)-0833, 2021).", "Spin–orbit coupling is left out, which can move the gradients at and beside Te. In our tests it moved some heavy elements' by next to nothing, and Bi's in Bi₂Se₃ by over half.", "We haven't compared a gradient at Ac with measurement, so the known error doesn't cover it.", "Our tests had no ²H.", "The remaining notes are on the crystal's structure and ground state.", "The gap in r²SCAN is typically 20 to 30% too narrow, by our tests.", "With spin–orbit coupling a gap in r²SCAN is usually too narrow, so it needn't be nearer the real one than the gap without."], "structure": {"cell": {"a": 4.36, "c": 8.689}, "sites": [["Ac", "2d", "1/3", "2/3", 0.2644], ["H", "2d", "1/3", "2/3", 0.7368], ["Te", "1a", 0, 0, 0], ["Se", "1b", 0, 0, 0.5]], "relaxed_in": "r²SCAN", "starting_structure": "a calculated one from the Alexandria database"}, "values": {"sites": {"Ac": {"Vzz_1e21_V_per_m2": 16.6, "asymmetry": 0.0}, "H": {"Vzz_1e21_V_per_m2": -0.3, "asymmetry": 0.0, "Vzz_axis": "along c", "isotope": "2H", "quadrupole_coupling_size_MHz": 0.021, "highest_NQR_line_MHz": 0.016}, "Te": {"Vzz_1e21_V_per_m2": 7.66, "asymmetry": 0.0}, "Se": {"Vzz_1e21_V_per_m2": 1.93, "asymmetry": 0.0}}}, "ground_state": {"method": "r²SCAN", "program": "dft", "energy_above_hull_meV_per_atom": 3, "magnetic_order": "none"}, "run_times": {"this_property": ["r²SCAN single point with electric field gradients (6 atoms, 375 k-points): 14 s on 4 vCPUs (Intel Xeon)."]}}